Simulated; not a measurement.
{"formula": "Ca2P2O7", "space_group": "C2/m", "property": "elastic stiffness", "method": {"name": "r²SCAN, from the stresses under strains of about 1% with the atoms relaxed, at 0 K", "program": "dft", "known_error": "In our tests of r²SCAN on semiconductors and insulators without moments, the bulk modulus was typically 6% from the measured one (167 crystals), and the shear modulus 4%, mostly too high (57)."}, "notes": ["The constants are the independent ones, in Voigt's notation, with x along a and y in the plane of a and b.", "The first three moduli are a polycrystal's, as Hill's means of Reuss's and Voigt's bounds, and they give the sound speeds and the Debye temperature. The hydrostatic bulk modulus is a single crystal's, in the limit of zero pressure. The minimum conductivity is Cahill's estimate of what vibrations alone would carry in the same solid fully disordered, at high temperature, and isn't the crystal's.", "An elastically stable crystal can still have unstable vibrations.", "The remaining notes are on the crystal's structure and ground state.", "The gap in r²SCAN is typically 20 to 30% too narrow, by our tests."], "caution": "Some of these results are doubtful; see the notes after them.", "values": {"bulk_modulus_GPa": 99.2, "shear_modulus_GPa": 46.7, "young_modulus_GPa": 121, "poisson_ratio": 0.3, "elastically_stable": true, "elastic_constants_GPa": {"C11": 210, "C12": 47.3, "C13": 67.3, "C22": 150, "C23": 87.0, "C33": 138, "C44": 63.9, "C55": 66.5, "C66": 39.8, "C15": -20.6, "C25": 28.7, "C35": 7.6, "C46": 25.2}, "density_g_per_cm3": 2.94, "hydrostatic_bulk_modulus_GPa": 98.4, "bulk_modulus_bounds_GPa": [98.4, 100], "shear_modulus_bounds_GPa": [39.6, 53.8], "universal_anisotropy_index": 1.8, "bulk_over_shear_modulus": 2.12, "young_moduli_along_x_y_z_GPa": [166, 85.4, 79.0], "linear_compressibilities_along_x_y_z_per_TPa": [2.59, 4.08, 3.49], "longitudinal_sound_speed_km_per_s": 7.41, "transverse_sound_speed_km_per_s": 3.99, "mean_sound_speed_km_per_s": 4.45, "debye_temperature_K": 563, "minimum_lattice_thermal_conductivity_W_per_m_K": 1.5}, "measured": ["Measured on Ca2P2O7 (α, P21/c): density 2.95 g/cm³ (X-ray density, X-ray diffraction).", "Measured on Ca2P2O7 (phase not stated): density 3.09 g/cm³ (288 to 298 K)."], "structure": {"cell": {"a": 6.875, "b": 9.127, "c": 4.659, "beta": 100.85}, "sites": [["Ca", "4g", 0, 0.3083, 0], ["P", "4i", 0.214, 0, 0.413], ["O", "2c", 0, 0, 0.5], ["O", "4i", 0.3599, 0, 0.7012], ["O", "8j", 0.2263, 0.1388, 0.2355]], "relaxed_in": "r²SCAN", "starting_structure": "a calculated one from the Open Quantum Materials Database"}, "ground_state": {"method": "r²SCAN", "program": "dft", "energy_above_hull_meV_per_atom": 21, "magnetic_order": "none"}, "notes_on_the_results": {"notes": ["The crystal is so anisotropic that its polycrystal's shear modulus, and what follows from that, is only a rough guide.", "The remaining notes are on the crystal's structure and ground state.", "The crystal's relaxation began in space group Cm with 11 atoms in the primitive cell, and ended within 0.03 Å of the higher symmetry of space group C2/m.", "The crystal lies 21 meV per atom above another structure of this formula, in space group P4_1."]}, "run_times": {"this_property": ["r²SCAN relaxation in a fixed cell for the elastic constants, 9 runs (11 atoms, 150 k-points): from 4 s (1 step) to 16 s (5 steps) on 16 vCPUs (AMD EPYC), summing to 91 s."]}}